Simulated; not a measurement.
{"formula": "CeInSn2Br8", "space_group": "P2/m", "property": "band gap", "method": {"name": "HSE06, without phonons or spin–orbit coupling", "program": "dft", "known_error": "We have no test on such magnets, and in our tests on 44 magnetic insulators of 3d metals HSE06 missed the measured gap by 0.7 eV on average."}, "notes": ["The least direct gap is taken within one spin.", "Spin–orbit coupling, which is left out, splits a partly filled f shell, and may change this gap markedly.", "Coordinates of k are in the reciprocal axes of the conventional cell.", "The remaining notes are on the crystal's structure and ground state.", "r²SCAN+U can choose the wrong magnetic order, or give one to a crystal that really has none."], "caution": "The crystal's structure or ground state is in some doubt; see the notes after the results.", "values": {"band_gap_eV": 2.53, "gap_type": "between opposite spins", "valence_top_at": "zone-boundary point k = (0, 0.5, 0)", "conduction_bottom_at": "Γ", "least_direct_gap_eV": 2.95, "least_direct_gap_at": "zone-boundary point k = (0, 0.5, 0)", "band_gap_with_spin_orbit_eV": null, "sizes_of_the_largest_moments_within_atomic_spheres_μB": {"Ce": 0.99}}, "structure": {"cell": {"a": 6.874, "b": 9.069, "c": 7.213, "beta": 91.01}, "sites": [["Ce", "1a", 0, 0, 0], ["In", "1b", 0, 0.5, 0], ["Sn", "2l", 0.5, 0.2563, 0.5], ["Br", "2m", 0.2422, 0, 0.6678], ["Br", "2n", 0.2719, 0.5, 0.635], ["Br", "4o", 0.2519, 0.2299, 0.1572]], "relaxed_in": "r²SCAN+U (U = 1 eV on Ce)", "starting_structure": "a calculated one from the Alexandria database"}, "ground_state": {"method": "r²SCAN+U", "program": "dft", "energy_above_hull_meV_per_atom": 55, "band_gap_eV": 1.64, "band_gap_with_spin_orbit_eV": 1.63, "magnetic_order": "ferromagnetic", "kind_of_order_is_decided_in_this_method": false}, "notes_on_the_results": {"notes": ["The valence top is in the majority spin, and the conduction bottom in the other.", "HSE06 with spin–orbit coupling isn't set up here for magnets. The change that the coupling makes in r²SCAN+U would leave a gap of 2.52 eV, but what it does to this partly filled shell there needn't hold in HSE06.", "The remaining notes are on the crystal's structure and ground state.", "The magnetic order is undecided, since the lowest states are too close to rank with confidence."]}, "run_times": {"this_property": ["HSE06 single point with band energies (12 atoms, 20 k-points, bands at 6 k-points, spin-polarised): 16 min on 16 vCPUs (Intel Xeon)."]}}